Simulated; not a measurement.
{"formula": "MnV2O6", "space_group": "C2/m", "property": "band gap and magnetic moments under pressure", "method": {"name": "r²SCAN+U (U = 1.7 eV on Mn and 1 eV on V), from cells of slightly less and more volume with the shape and atoms relaxed, at 0 K", "program": "dft", "known_error": "In our tests of r²SCAN on nine mostly stiff crystals without moments, the gap's dE/d ln V was on average 1.0 eV from the measured one and its dE/dP 7 meV per GPa, though a soft crystal's error per GPa can be many times that, and those tests say nothing of a magnet's slopes."}, "notes": ["The remaining notes are on the crystal's structure and ground state.", "In our tests on oxides of divalent Mn or Ni, the gap in r²SCAN with a U was mostly too narrow, by up to 1.8 eV.", "r²SCAN+U can choose the wrong magnetic order, or give one to a crystal that really has none."], "caution": "Some of these results are doubtful; see the notes after them.", "values": {"gap_slope_with_pressure_meV_per_GPa": null, "gap_slope_with_log_volume_eV": null, "least_direct_gap_slope_with_log_volume_eV": null, "log_moment_slope_with_log_volume": 0.01, "hydrostatic_bulk_modulus_GPa": 20.0}, "structure": {"cell": {"a": 9.741, "b": 3.544, "c": 6.939, "beta": 101.26}, "sites": [["Mn", "2a", 0, 0, 0], ["V", "4i", 0.2417, 0, 0.6833], ["O", "4i", 0.0914, 0, 0.7549], ["O", "4i", 0.2379, 0, 0.392], ["O", "4i", 0.3721, 0, 0.8828]], "relaxed_in": "r²SCAN+U (U = 1.7 eV on Mn and 1 eV on V)", "starting_structure": "a calculated one from the Materials Project"}, "ground_state": {"method": "r²SCAN+U", "program": "dft", "energy_above_hull_meV_per_atom": 0, "band_gap_eV": 1.63, "magnetic_order": "ferromagnetic", "kind_of_order_is_decided_in_this_method": false}, "notes_on_the_results": {"notes": ["With 2% less and more volume (steps of 0.02 in ln V), and the shape and atoms relaxed, in the same magnetic order, the pressure changes by +0.33 and −0.47 GPa, which is a bulk modulus of 20.0 GPa. Each 1% of volume changes a by 0.65%, b by −0.16% and c by 0.30%, and the angles too.", "The r²SCAN+U gap changes by +3 meV when squeezed and by +21 meV when stretched. Those make no single slope. The squeezed side alone gives a dE/d ln V of −0.13 eV and the stretched side 1.03, and neither counts as a result.", "The least direct gap changes by +2 meV when squeezed and by +20 meV when stretched. Those make no single slope. The squeezed side alone gives a dE/d ln V of −0.09 eV and the stretched side 0.99, and neither counts as a result.", "The integral of the spin density's size, which is 0.58 μB per atom, changes by −0.05% when squeezed and by +0.01% when stretched, so d ln m/d ln V is 0.01. The net moment doesn't change.", "The remaining notes are on the crystal's structure and ground state.", "The magnetic order is undecided, since the lowest states are too close to rank with confidence.", "The gap depends on the order: in r²SCAN+U and on the same k-points, another state, with opposed spins and no net moment, has a gap that is 0.11 eV wider."]}, "run_times": {"this_property": ["r²SCAN+U relaxation in a fixed cell, 7 runs (9 atoms, 384 k-points, spin-polarised): from 15 s (1 step) to 34 s (5 steps) on 16 vCPUs (Intel Xeon), summing to 3.3 min.", "r²SCAN+U single point with band energies, 3 runs (9 atoms, 384 k-points, spin-polarised): from 12 s to 21 s (both of those: bands at 77 k-points) on 16 vCPUs (Intel Xeon), summing to 45 s.", "Together these used 65 vCPU-minutes."]}}